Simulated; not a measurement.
{"series": "water at one passivated site (at H111, a dangling bond on Si, backed by three Si) in a stack of HfO₂ on Si(001), by the passivant", "what_changes": "the passivant", "about": "These values are gathered from the members' own records, and the series may have further members that aren't given here. A pair of members is compared in the methods that have both. The methods disagree on it if two put it in opposite orders, each by more than any stated margin, and it's otherwise too close to tell if one is within that margin. Signs are counted likewise. A percentage is null where the mean size is within the margin. Agreement between methods doesn't show that they're right.", "quantities": [{"quantity": "the barrier from the start, in eV", "methods_and_checks": [{"for": ["F"], "about": "Plane-wave PAW DFT, with waves that fade out about a cutoff of 510 eV and end at 561, the one k-point (¼, ¼, ¼) and 0.01 eV of Gaussian smearing. A learned potential proposed each route, and r²SCAN and HSE06 each relaxed its ends and its elastic band, unless a member's note says otherwise. The other hybrids are single points on HSE06's path, and the other functionals on r²SCAN's. Each member has its own lowest route, so the partner atoms can differ, as well as what the series changes. A route has a start and an end. Each is this route's own local minimum, with the reactants or the products side by side, and their lowest form can lie well under it. A site alone was relaxed once from the clean stack's structure, with no search for lower forms. Against 10 measured activation energies of H₂'s reaction with dangling bonds and of the H's loss, with zero-point terms, HSE06 was 0.35 eV off on average (16% of their size). That missed our marks, but beat predicting no change between like cases. The others' mean misses were: HISS 0.36 eV (17%), r²SCAN 0.39 eV (18%). At the Si and Ge of a channel, its barriers counted from H₂ in the gas were on average 0.33 eV too low (21%), and its energies to free an H atom 0.48 eV too high (18%). Some of the measured barriers count from H₂ dissolved in the oxide, which could move that first error by 0.1 eV (6%) either way. Those are all in Si, SiGe, SiC or SiO₂, and no other material's, passivant's or step's energy was checked."}, {"for": ["H"], "about": "Plane-wave PAW DFT, with waves that fade out about a cutoff of 510 eV and end at 561, the one k-point (¼, ¼, ¼) and 0.01 eV of Gaussian smearing. A learned potential proposed each route, and r²SCAN and HSE06 each relaxed its ends and its elastic band, unless a member's note says otherwise. The other hybrids are single points on HSE06's path, and the other functionals on r²SCAN's. Each member has its own lowest route, so the partner atoms can differ, as well as what the series changes. A route has a start and an end. Each is this route's own local minimum, with the reactants or the products side by side, and their lowest form can lie well under it. Against 10 measured activation energies of H₂'s reaction with dangling bonds and of the H's loss, with zero-point terms, HSE06 was 0.35 eV off on average (16% of their size). That missed our marks, but beat predicting no change between like cases. The others' mean misses were: HISS 0.36 eV (17%), r²SCAN 0.39 eV (18%). At the Si and Ge of a channel, its barriers counted from H₂ in the gas were on average 0.33 eV too low (21%), and its energies to free an H atom 0.48 eV too high (18%). Some of the measured barriers count from H₂ dissolved in the oxide, which could move that first error by 0.1 eV (6%) either way. Those are all in Si, SiGe, SiC or SiO₂, and no other material's, passivant's or step's energy was checked."}], "members": [{"member": "F", "note": "In HSE06 and r²SCAN the step between the relaxed ends differs from its name, as O157–H241 also forms. In HSE06 and r²SCAN the program warned that an end may lie above its minimum, which would make the barrier from it too low. In HSE06 the path passes a well of at least 0.23 eV, so it is more than one step, and only one of its tops was climbed. In HSE06 the path dips at least 0.23 eV under its end on that side of the top, so the barrier from that dip is higher. In r²SCAN the path dips at least 0.16 eV under its end on that side of the top, so the barrier from that dip is higher.", "HSE06": 0.89, "HISS": 1.0, "r²SCAN": 0.92, "r²SCAN+rVV10": 0.93, "RPBE": 0.7}, {"member": "H", "note": "In HSE06 the program warned that an end may lie above its minimum, which would make the barrier from it too low.", "HSE06": 1.91, "HISS": 2.08, "r²SCAN": 1.76, "r²SCAN+rVV10": 1.72, "RPBE": 1.59}], "agreement": {"margin": 0.05, "all methods": {"on_each_member's_sign": {"agree": 2, "disagree": 0}, "on_each_pair's_order": {"agree": 1, "disagree": 0}}, "HISS against HSE06": {"on_each_member's_sign": {"agree": 2, "disagree": 0}, "on_each_pair's_order": {"agree": 1, "disagree": 0}, "mean_difference": 0.14, "mean_absolute_difference_as_percent_of_the_mean_size": 10.0, "mean_absolute_difference_in_changes_between_members_as_percent_of_their_mean_size": 5.9}, "r²SCAN against HSE06": {"on_each_member's_sign": {"agree": 2, "disagree": 0}, "on_each_pair's_order": {"agree": 1, "disagree": 0}, "mean_difference": -0.06, "mean_absolute_difference_as_percent_of_the_mean_size": 6.4, "mean_absolute_difference_in_changes_between_members_as_percent_of_their_mean_size": 17.6}, "r²SCAN+rVV10 against HSE06": {"on_each_member's_sign": {"agree": 2, "disagree": 0}, "on_each_pair's_order": {"agree": 1, "disagree": 0}, "mean_difference": -0.075, "mean_absolute_difference_as_percent_of_the_mean_size": 8.2, "mean_absolute_difference_in_changes_between_members_as_percent_of_their_mean_size": 22.5}, "RPBE against HSE06": {"on_each_member's_sign": {"agree": 2, "disagree": 0}, "on_each_pair's_order": {"agree": 1, "disagree": 0}, "mean_difference": -0.255, "mean_absolute_difference_as_percent_of_the_mean_size": 18.2, "mean_absolute_difference_in_changes_between_members_as_percent_of_their_mean_size": 12.7}}}, {"quantity": "the reverse barrier, in eV", "methods_and_checks": [{"for": ["F"], "about": "Plane-wave PAW DFT, with waves that fade out about a cutoff of 510 eV and end at 561, the one k-point (¼, ¼, ¼) and 0.01 eV of Gaussian smearing. A learned potential proposed each route, and r²SCAN and HSE06 each relaxed its ends and its elastic band, unless a member's note says otherwise. The other hybrids are single points on HSE06's path, and the other functionals on r²SCAN's. Each member has its own lowest route, so the partner atoms can differ, as well as what the series changes. A route has a start and an end. Each is this route's own local minimum, with the reactants or the products side by side, and their lowest form can lie well under it. A site alone was relaxed once from the clean stack's structure, with no search for lower forms. Against 10 measured activation energies of H₂'s reaction with dangling bonds and of the H's loss, with zero-point terms, HSE06 was 0.35 eV off on average (16% of their size). That missed our marks, but beat predicting no change between like cases. The others' mean misses were: HISS 0.36 eV (17%), r²SCAN 0.39 eV (18%). At the Si and Ge of a channel, its barriers counted from H₂ in the gas were on average 0.33 eV too low (21%), and its energies to free an H atom 0.48 eV too high (18%). Some of the measured barriers count from H₂ dissolved in the oxide, which could move that first error by 0.1 eV (6%) either way. Those are all in Si, SiGe, SiC or SiO₂, and no other material's, passivant's or step's energy was checked."}, {"for": ["H"], "about": "Plane-wave PAW DFT, with waves that fade out about a cutoff of 510 eV and end at 561, the one k-point (¼, ¼, ¼) and 0.01 eV of Gaussian smearing. A learned potential proposed each route, and r²SCAN and HSE06 each relaxed its ends and its elastic band, unless a member's note says otherwise. The other hybrids are single points on HSE06's path, and the other functionals on r²SCAN's. Each member has its own lowest route, so the partner atoms can differ, as well as what the series changes. A route has a start and an end. Each is this route's own local minimum, with the reactants or the products side by side, and their lowest form can lie well under it. Against 10 measured activation energies of H₂'s reaction with dangling bonds and of the H's loss, with zero-point terms, HSE06 was 0.35 eV off on average (16% of their size). That missed our marks, but beat predicting no change between like cases. The others' mean misses were: HISS 0.36 eV (17%), r²SCAN 0.39 eV (18%). At the Si and Ge of a channel, its barriers counted from H₂ in the gas were on average 0.33 eV too low (21%), and its energies to free an H atom 0.48 eV too high (18%). Some of the measured barriers count from H₂ dissolved in the oxide, which could move that first error by 0.1 eV (6%) either way. Those are all in Si, SiGe, SiC or SiO₂, and no other material's, passivant's or step's energy was checked."}], "members": [{"member": "F", "note": "In HSE06 and r²SCAN the step between the relaxed ends differs from its name, as O157–H241 also forms. In HSE06 and r²SCAN the program warned that an end may lie above its minimum, which would make the barrier from it too low. In HSE06 the path passes a well of at least 0.23 eV, so it is more than one step, and only one of its tops was climbed. In HSE06 the path dips at least 0.23 eV under its end on that side of the top, so the barrier from that dip is higher. In r²SCAN the path dips at least 0.16 eV under its end on that side of the top, so the barrier from that dip is higher.", "HSE06": 0.42, "HISS": 0.47, "r²SCAN": 0.44, "r²SCAN+rVV10": 0.45, "RPBE": 0.35}, {"member": "H", "note": "In HSE06 the program warned that an end may lie above its minimum, which would make the barrier from it too low.", "HSE06": 1.68, "HISS": 1.84, "r²SCAN": 1.59, "r²SCAN+rVV10": 1.55, "RPBE": 1.52}], "agreement": {"margin": 0.05, "all methods": {"on_each_member's_sign": {"agree": 2, "disagree": 0}, "on_each_pair's_order": {"agree": 1, "disagree": 0}}, "HISS against HSE06": {"on_each_member's_sign": {"agree": 2, "disagree": 0}, "on_each_pair's_order": {"agree": 1, "disagree": 0}, "mean_difference": 0.105, "mean_absolute_difference_as_percent_of_the_mean_size": 10.0, "mean_absolute_difference_in_changes_between_members_as_percent_of_their_mean_size": 8.7}, "r²SCAN against HSE06": {"on_each_member's_sign": {"agree": 2, "disagree": 0}, "on_each_pair's_order": {"agree": 1, "disagree": 0}, "mean_difference": -0.035, "mean_absolute_difference_as_percent_of_the_mean_size": 5.2, "mean_absolute_difference_in_changes_between_members_as_percent_of_their_mean_size": 8.7}, "r²SCAN+rVV10 against HSE06": {"on_each_member's_sign": {"agree": 2, "disagree": 0}, "on_each_pair's_order": {"agree": 1, "disagree": 0}, "mean_difference": -0.05, "mean_absolute_difference_as_percent_of_the_mean_size": 7.6, "mean_absolute_difference_in_changes_between_members_as_percent_of_their_mean_size": 12.7}, "RPBE against HSE06": {"on_each_member's_sign": {"agree": 2, "disagree": 0}, "on_each_pair's_order": {"agree": 1, "disagree": 0}, "mean_difference": -0.115, "mean_absolute_difference_as_percent_of_the_mean_size": 11.0, "mean_absolute_difference_in_changes_between_members_as_percent_of_their_mean_size": 7.1}}}, {"quantity": "the reaction energy, in eV", "methods_and_checks": [{"for": ["F"], "about": "Plane-wave PAW DFT, with waves that fade out about a cutoff of 510 eV and end at 561, the one k-point (¼, ¼, ¼) and 0.01 eV of Gaussian smearing. A learned potential proposed each route, and r²SCAN and HSE06 each relaxed its ends and its elastic band, unless a member's note says otherwise. The other hybrids are single points on HSE06's path, and the other functionals on r²SCAN's. Each member has its own lowest route, so the partner atoms can differ, as well as what the series changes. A route has a start and an end. Each is this route's own local minimum, with the reactants or the products side by side, and their lowest form can lie well under it. A site alone was relaxed once from the clean stack's structure, with no search for lower forms. Against 10 measured activation energies of H₂'s reaction with dangling bonds and of the H's loss, with zero-point terms, HSE06 was 0.35 eV off on average (16% of their size). That missed our marks, but beat predicting no change between like cases. The others' mean misses were: HISS 0.36 eV (17%), r²SCAN 0.39 eV (18%). At the Si and Ge of a channel, its barriers counted from H₂ in the gas were on average 0.33 eV too low (21%), and its energies to free an H atom 0.48 eV too high (18%). Some of the measured barriers count from H₂ dissolved in the oxide, which could move that first error by 0.1 eV (6%) either way. Those are all in Si, SiGe, SiC or SiO₂, and no other material's, passivant's or step's energy was checked."}, {"for": ["H"], "about": "Plane-wave PAW DFT, with waves that fade out about a cutoff of 510 eV and end at 561, the one k-point (¼, ¼, ¼) and 0.01 eV of Gaussian smearing. A learned potential proposed each route, and r²SCAN and HSE06 each relaxed its ends and its elastic band, unless a member's note says otherwise. The other hybrids are single points on HSE06's path, and the other functionals on r²SCAN's. Each member has its own lowest route, so the partner atoms can differ, as well as what the series changes. A route has a start and an end. Each is this route's own local minimum, with the reactants or the products side by side, and their lowest form can lie well under it. Against 10 measured activation energies of H₂'s reaction with dangling bonds and of the H's loss, with zero-point terms, HSE06 was 0.35 eV off on average (16% of their size). That missed our marks, but beat predicting no change between like cases. The others' mean misses were: HISS 0.36 eV (17%), r²SCAN 0.39 eV (18%). At the Si and Ge of a channel, its barriers counted from H₂ in the gas were on average 0.33 eV too low (21%), and its energies to free an H atom 0.48 eV too high (18%). Some of the measured barriers count from H₂ dissolved in the oxide, which could move that first error by 0.1 eV (6%) either way. Those are all in Si, SiGe, SiC or SiO₂, and no other material's, passivant's or step's energy was checked."}], "members": [{"member": "F", "note": "In HSE06 and r²SCAN the step between the relaxed ends differs from its name, as O157–H241 also forms. In HSE06 and r²SCAN the program warned that an end may lie above its minimum, which would make the barrier from it too low. In HSE06 the path passes a well of at least 0.23 eV, so it is more than one step, and only one of its tops was climbed. In HSE06 the path dips at least 0.23 eV under its end on that side of the top, so the barrier from that dip is higher. In r²SCAN the path dips at least 0.16 eV under its end on that side of the top, so the barrier from that dip is higher.", "HSE06": 0.47, "HISS": 0.53, "r²SCAN": 0.48, "r²SCAN+rVV10": 0.49, "RPBE": 0.35}, {"member": "H", "note": "In HSE06 the program warned that an end may lie above its minimum, which would make the barrier from it too low.", "HSE06": 0.23, "HISS": 0.25, "r²SCAN": 0.16, "r²SCAN+rVV10": 0.17, "RPBE": 0.07}], "agreement": {"margin": 0.05, "all methods": {"on_each_member's_sign": {"agree": 2, "disagree": 0}, "on_each_pair's_order": {"agree": 1, "disagree": 0}}, "HISS against HSE06": {"on_each_member's_sign": {"agree": 2, "disagree": 0}, "on_each_pair's_order": {"agree": 1, "disagree": 0}, "mean_difference": 0.04, "mean_absolute_difference_as_percent_of_the_mean_size": 11.4, "mean_absolute_difference_in_changes_between_members_as_percent_of_their_mean_size": 16.7}, "r²SCAN against HSE06": {"on_each_member's_sign": {"agree": 2, "disagree": 0}, "on_each_pair's_order": {"agree": 1, "disagree": 0}, "mean_difference": -0.03, "mean_absolute_difference_as_percent_of_the_mean_size": 11.4, "mean_absolute_difference_in_changes_between_members_as_percent_of_their_mean_size": 33.3}, "r²SCAN+rVV10 against HSE06": {"on_each_member's_sign": {"agree": 2, "disagree": 0}, "on_each_pair's_order": {"agree": 1, "disagree": 0}, "mean_difference": -0.02, "mean_absolute_difference_as_percent_of_the_mean_size": 11.4, "mean_absolute_difference_in_changes_between_members_as_percent_of_their_mean_size": 33.3}, "RPBE against HSE06": {"on_each_member's_sign": {"agree": 2, "disagree": 0}, "on_each_pair's_order": {"agree": 1, "disagree": 0}, "mean_difference": -0.14, "mean_absolute_difference_as_percent_of_the_mean_size": 40.0, "mean_absolute_difference_in_changes_between_members_as_percent_of_their_mean_size": 16.7}}}, {"quantity": "the top's height over the separated reactants, with the site neutral, any molecule in the gas and any carrier at the band edge of Si, in eV", "methods_and_checks": [{"for": ["F"], "about": "Plane-wave PAW DFT, with waves that fade out about a cutoff of 510 eV and end at 561, the one k-point (¼, ¼, ¼) and 0.01 eV of Gaussian smearing. A learned potential proposed each route, and r²SCAN and HSE06 each relaxed its ends and its elastic band, unless a member's note says otherwise. The other hybrids are single points on HSE06's path, and the other functionals on r²SCAN's. Each member has its own lowest route, so the partner atoms can differ, as well as what the series changes. A route has a start and an end. Each is this route's own local minimum, with the reactants or the products side by side, and their lowest form can lie well under it. A site alone was relaxed once from the clean stack's structure, with no search for lower forms. Against 10 measured activation energies of H₂'s reaction with dangling bonds and of the H's loss, with zero-point terms, HSE06 was 0.35 eV off on average (16% of their size). That missed our marks, but beat predicting no change between like cases. The others' mean misses were: HISS 0.36 eV (17%), r²SCAN 0.39 eV (18%). At the Si and Ge of a channel, its barriers counted from H₂ in the gas were on average 0.33 eV too low (21%), and its energies to free an H atom 0.48 eV too high (18%). Some of the measured barriers count from H₂ dissolved in the oxide, which could move that first error by 0.1 eV (6%) either way. Those are all in Si, SiGe, SiC or SiO₂, and no other material's, passivant's or step's energy was checked."}, {"for": ["H"], "about": "Plane-wave PAW DFT, with waves that fade out about a cutoff of 510 eV and end at 561, the one k-point (¼, ¼, ¼) and 0.01 eV of Gaussian smearing. A learned potential proposed each route, and r²SCAN and HSE06 each relaxed its ends and its elastic band, unless a member's note says otherwise. The other hybrids are single points on HSE06's path, and the other functionals on r²SCAN's. Each member has its own lowest route, so the partner atoms can differ, as well as what the series changes. A route has a start and an end. Each is this route's own local minimum, with the reactants or the products side by side, and their lowest form can lie well under it. Against 10 measured activation energies of H₂'s reaction with dangling bonds and of the H's loss, with zero-point terms, HSE06 was 0.35 eV off on average (16% of their size). That missed our marks, but beat predicting no change between like cases. The others' mean misses were: HISS 0.36 eV (17%), r²SCAN 0.39 eV (18%). At the Si and Ge of a channel, its barriers counted from H₂ in the gas were on average 0.33 eV too low (21%), and its energies to free an H atom 0.48 eV too high (18%). Some of the measured barriers count from H₂ dissolved in the oxide, which could move that first error by 0.1 eV (6%) either way. Those are all in Si, SiGe, SiC or SiO₂, and no other material's, passivant's or step's energy was checked."}], "members": [{"member": "F", "note": "In HSE06 and r²SCAN the step between the relaxed ends differs from its name, as O157–H241 also forms. In HSE06 and r²SCAN the program warned that an end may lie above its minimum, which would make the barrier from it too low. In HSE06 the path passes a well of at least 0.23 eV, so it is more than one step, and only one of its tops was climbed. In HSE06 the path dips at least 0.23 eV under its end on that side of the top, so the barrier from that dip is higher. In r²SCAN the path dips at least 0.16 eV under its end on that side of the top, so the barrier from that dip is higher.", "HSE06": 0.94, "HISS": 0.92, "r²SCAN": 0.71, "r²SCAN+rVV10": 0.46, "RPBE": 1.45}, {"member": "H", "note": "In HSE06 the program warned that an end may lie above its minimum, which would make the barrier from it too low.", "HSE06": 1.98, "HISS": 2.05, "r²SCAN": 1.57, "r²SCAN+rVV10": 1.29, "RPBE": 2.34}], "agreement": {"margin": 0.05, "all methods": {"on_each_member's_sign": {"agree": 2, "disagree": 0}, "on_each_pair's_order": {"agree": 1, "disagree": 0}}, "HISS against HSE06": {"on_each_member's_sign": {"agree": 2, "disagree": 0}, "on_each_pair's_order": {"agree": 1, "disagree": 0}, "mean_difference": 0.025, "mean_absolute_difference_as_percent_of_the_mean_size": 3.1, "mean_absolute_difference_in_changes_between_members_as_percent_of_their_mean_size": 8.7}, "r²SCAN against HSE06": {"on_each_member's_sign": {"agree": 2, "disagree": 0}, "on_each_pair's_order": {"agree": 1, "disagree": 0}, "mean_difference": -0.32, "mean_absolute_difference_as_percent_of_the_mean_size": 21.9, "mean_absolute_difference_in_changes_between_members_as_percent_of_their_mean_size": 17.3}, "r²SCAN+rVV10 against HSE06": {"on_each_member's_sign": {"agree": 2, "disagree": 0}, "on_each_pair's_order": {"agree": 1, "disagree": 0}, "mean_difference": -0.585, "mean_absolute_difference_as_percent_of_the_mean_size": 40.1, "mean_absolute_difference_in_changes_between_members_as_percent_of_their_mean_size": 20.2}, "RPBE against HSE06": {"on_each_member's_sign": {"agree": 2, "disagree": 0}, "on_each_pair's_order": {"agree": 1, "disagree": 0}, "mean_difference": 0.435, "mean_absolute_difference_as_percent_of_the_mean_size": 29.8, "mean_absolute_difference_in_changes_between_members_as_percent_of_their_mean_size": 14.4}}}]}